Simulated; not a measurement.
{"formula": "CuS", "space_group": "P6_3/mmc", "property": "surface energy and work function", "of": {"face": "(1 0 -1 1)", "terminations": ["Cu (out of CuS), with Cu at 0.61 Å, 2 S (out of CuS2) at 1.10 Å and CuS2 at 1.56 Å beneath it as cut", "Cu (out of CuS2), with S (out of CuS) at 1.20 Å and CuS at 1.65 Å beneath it as cut"]}, "method": {"name": "r²SCAN on a slab", "program": "dft", "known_error": "In our r²SCAN tests, work functions were 0.2 eV too low on average and up to 0.7 (37 faces of 16 crystals), and five elements' mean surface energies within 21% of measurement; compounds' are untested."}, "notes": ["The surface stress is rough: in our test on one face of a metal, it went from 0.8 to 1.9 N/m with the mesh and the thickness.", "The cut isn't flat, but goes round some atoms.", "The cut breaks 11.1 Cu–S (2.18 to 2.33 Å) bonds per nm², for the two new faces together.", "The slab's two sides differ, so its energy and stress are their means, and any pair of numbers is in the order of the terminations.", "The slab is bare and stoichiometric. A learned potential (PET-OMat) chose its cut and starting positions, from which r²SCAN relaxed it, with its middle held. A reconstruction may have been missed, and no other thickness was tried.", "The remaining notes are on the crystal's structure and ground state.", "A real form can lie above another if it is made at high pressure or temperature. DFT can also misrank two forms, as r²SCAN puts rutile above anatase, and hcp Co above bcc."], "caution": "Some of these results are doubtful; see the notes after them.", "structure": {"cell": {"a": 3.771, "c": 16.34}, "sites": [["Cu", "2c", "1/3", "2/3", 0.25], ["Cu", "4f", "1/3", "2/3", 0.6071], ["S", "2d", "1/3", "2/3", 0.75], ["S", "4e", 0, 0, 0.0643]], "relaxed_in": "r²SCAN", "starting_structure": "a measured one from the Crystallography Open Database", "slab": {"atoms": 48, "thickness_A": 12.8, "surface_cell": {"a": 3.77, "b": 16.77, "gamma": 83.5}}}, "values": {"mean_surface_energy_J_per_m2": 0.57, "work_function_eV": [5.37, 5.29], "mean_tensile_surface_stress_averaged_over_directions_N_per_m": -0.2, "outer_atoms_move_out_from_slab_middle_A": [{"Cu": -1.61}, {"Cu": -2.03}]}, "ground_state": {"method": "r²SCAN", "program": "dft", "energy_above_hull_meV_per_atom": 8, "magnetic_order": "none"}, "notes_on_the_results": {"notes": ["Relaxing forms new Cu–Cu bonds of 2.51 Å.", "It moves Cu atoms by up to 2.0 Å, so the values are of a face that has rearranged, and may no longer end as it was cut.", "Another cut of this face gives 0.54 J/m², as the mean of its two sides.", "Another cut of this face gives 0.66 J/m².", "The remaining notes are on the crystal's structure and ground state.", "The crystal lies 8 meV per atom above another structure of this formula, one from our own calculations in space group R-3m."]}, "run_times": {"this_property": ["The learned potential PET-OMat, first guess at the structure, which DFT may not use (12 atoms): 8 s on 4 vCPUs (AMD EPYC).", "The learned potential PET-OMat, screening and relaxations of candidate slabs, 4 runs (at most 112 atoms): from 52 s (1 face) to 7.2 min (14 faces) on 16 vCPUs, summing to 14 min.", "r²SCAN relaxation in a fixed cell, 5 runs (cell with vacuum): from 10 s (12 atoms, 100 k-points, 4 steps) to 3.6 min (96 atoms, 20 k-points, 4 steps) on 16 vCPUs (AMD EPYC), summing to 10 min.", "r²SCAN single point, 2 runs (12 atoms): 27 s (225 k-points, cell with vacuum) and 27 s (900 k-points) on 4 vCPUs (AMD EPYC).", "r²SCAN single point, 6 runs: from 45 s (12 atoms, 1,260 k-points) to 2.7 min (48 atoms, 60 k-points, cell with vacuum) on 16 vCPUs (AMD EPYC), summing to 12 min.", "Together these used 9.6 vCPU-hours.", "These runs were for 5 cuts of its faces together."]}}